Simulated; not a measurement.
{"material": "amorphous SiO₂/largely crystalline HfO₂ with an oxide layer of Po", "family": "dipole layers between amorphous silica and largely crystalline hafnia", "design": {"dopant": "Po", "codopant": null, "share": 50}, "added_cations_1e14_per_cm2": {"Po": 7.26}, "method": "Learned potentials made this structure. NEP89 quenched the two films, and PET-MAD relaxed them, and then, with every mass set to 25 u, melted the middle of the stack at 5000 K, held it at 3200 K for 4.5 ps, cooled it to 1400 K in 9 ps and then to 100 K, and relaxed it. r²SCAN at 500 eV (PAW, Γ point, dipole correction) then relaxed it for up to 12 steps, towards 0.12 eV/Å. Atoms tagged 0 stayed where the potentials put them, and those tagged 2 moved as one body. The undoped stacks' and crystalline oxides' values were calculated beforehand in the DFT code, with the same PAW files. A threshold shift is the vacuum step of a blank, which is the same stack with a layer of HfO₂, less this stack's.", "check_against_measurements": "This method missed its check: for six elements, differences between mean shifts were 0.32 V off, where 0.25 was allowed and predicting no change gives 0.44. That supports a large change's direction, and not its size. The other quantities are unchecked. No measured shift was compared for Po.", "limits": "There is no silicon channel, gate metal or fixed charge, and the layer was put at the interface by hand. The potentials have no explicit long-range electrostatics. PET-MAD's energies favour large dipoles more than r²SCAN's do, so it probably exaggerates differences between layers. The slab's free faces can set its gap. The melt's height is fixed by an assumed volume for each oxide, which the added thickness mostly repeats.", "note": "This is one small glass. Its step scatters from glass to glass by 0.6 to 1.2 V, depending on the layer, so only the mean of many is a prediction. A state's shares are as the DFT code divides it among the atoms, and another division would give other shares.", "zero_of_the_shifts": "The blank only adds HfO₂ to HfO₂, which should shift nothing, yet its vacuum step lies 0.26 ± 0.05 V from that of the stack with no layer, for an unknown cause. So the zero of these shifts is unsure by about that much, and those from the blank were mostly more negative than the measured ones.", "threshold_shift_of_all_cells_V": {"mean": -0.785, "standard_error": 0.059, "cells": 126, "mean_from_the_stack_with_no_layer": -0.517}, "r2SCAN": {"vacuum_step_hafnia_less_silica_eV": -0.773, "slab_gap_eV": 2.476, "highest_filled_state_shares": {"Si": 0.0, "O": 0.95, "Hf": 0.05, "Po": 0.0}, "lowest_empty_state_shares": {"Si": 0.0, "O": 0.47, "Hf": 0.05, "Po": 0.48}, "threshold_shift_V": -0.475, "largest_force_left_eV_per_angstrom": 0.083, "dopants": {"Po": {"effective_coordination_number": 3.9, "oxygen_bond_angstrom": 2.118, "share_of_its_oxygens_on_Si": 0.23, "share_of_its_oxygens_on_Hf": 0.69}}, "Si_O_Si_bridges": 44, "oxygens_on_one_Si": 8, "O_O_bonds": 0}, "structure_from_the_learned_potentials": {"cell_angstrom": [10.5, 10.5, 30.0], "elements": "Si O O O O O O Si O Si O O Si O Si Si O O O O O O O Si O Si Si Si O Si O O Si O Si O O O Si Si O O O O O O Si Si O O O O O O Si Si O O O O O Si Si O O O O Si O Si O Si Hf O O Hf O O Hf Hf Hf O O Hf O O Hf O O O O O O Hf Hf O O Hf O O O O O O O O Hf O O Hf O O Hf Hf O O Hf O O O O O O Hf O Hf O O O Hf O O O Hf Hf Hf Hf O O O O O Hf Hf Po O O O O O O O Po O O O Po Po O O Po O Po O Po O Po O", "tags": "111010101010111010011001010101100011111010010110000111001101001101000001211112221112221121212212111211121112221221221211222121111212212121212222111111111111111111111111", "positions_angstrom": [[10.192, 5.289, 14.251], [3.302, 9.044, 11.679], [6.415, 5.562, 15.504], [4.388, 4.452, 6.324], [2.818, 4.363, 11.606], [7.135, 4.186, 6.257], [2.612, 0.092, 13.684], [8.097, 5.47, 6.633], [9.124, 4.099, 14.441], [2.338, 1.19, 6.068], [6.099, 1.358, 10.047], [5.652, 2.505, 7.702], [5.673, 6.27, 9.291], [7.098, 6.373, 10.033], [1.497, 5.283, 11.742], [0.326, 8.301, 8.694], [9.161, 0.333, 11.312], [5.387, 7.601, 8.302], [7.51, 8.94, 7.235], [7.894, 1.891, 13.104], [4.666, 5.21, 13.129], [2.685, 3.723, 8.036], [7.8, 0.941, 7.826], [10.329, 3.337, 10.459], [9.202, 10.196, 5.68], [4.747, 1.877, 10.817], [0.176, 9.542, 6.011], [4.371, 4.786, 11.596], [9.549, 5.746, 5.932], [3.873, 10.082, 12.836], [8.54, 8.484, 12.13], [5.148, 8.707, 6.04], [6.307, 1.23, 8.473], [0.181, 9.492, 7.625], [1.919, 8.384, 11.181], [4.976, 9.34, 13.788], [9.613, 8.567, 9.747], [4.585, 5.969, 10.463], [8.387, 5.363, 9.853], [5.132, 10.328, 6.296], [9.085, 6.035, 11.218], [1.743, 5.409, 6.096], [5.978, 4.854, 8.538], [5.152, 3.398, 11.27], [0.517, 6.892, 7.903], [3.442, 1.921, 9.826], [8.489, 6.917, 12.466], [0.481, 6.482, 6.329], [0.49, 7.967, 5.544], [2.345, 2.781, 5.611], [3.814, 0.568, 5.751], [6.989, 6.506, 12.908], [1.71, 8.443, 9.565], [10.219, 2.61, 11.886], [2.765, 4.144, 6.466], [6.256, 7.944, 6.971], [8.788, 3.773, 10.077], [9.477, 6.641, 13.732], [8.501, 5.274, 8.208], [4.497, 0.892, 12.059], [6.557, 0.323, 5.633], [7.849, 10.387, 6.564], [9.36, 1.399, 12.563], [0.623, 9.129, 11.821], [1.267, 0.123, 5.439], [0.789, 2.465, 9.478], [5.297, 0.058, 7.922], [2.272, 2.344, 8.782], [1.971, 1.234, 7.652], [5.749, 4.013, 7.148], [7.004, 6.656, 6.353], [9.611, 9.29, 11.233], [10.023, 2.261, 24.126], [4.818, 3.107, 15.143], [7.045, 3.911, 20.846], [10.459, 5.708, 20.485], [0.574, 8.894, 15.665], [3.626, 4.01, 24.552], [2.183, 7.509, 23.031], [4.774, 5.758, 24.119], [0.804, 2.363, 20.404], [3.598, 4.199, 17.066], [4.459, 5.793, 20.148], [10.022, 5.76, 24.134], [6.023, 5.759, 22.534], [6.065, 0.508, 24.5], [8.475, 3.556, 19.107], [0.865, 4.908, 13.184], [8.874, 7.512, 24.561], [10.172, 0.717, 16.557], [8.877, 0.517, 24.561], [9.881, 1.933, 19.02], [8.875, 4.009, 24.556], [4.772, 9.256, 24.124], [2.93, 4.58, 19.051], [0.773, 9.254, 22.549], [1.094, 5.475, 18.897], [1.18, 0.295, 15.004], [6.397, 8.028, 15.891], [0.816, 4.012, 24.499], [7.218, 7.584, 20.964], [7.517, 9.984, 17.519], [8.602, 5.648, 19.528], [3.301, 9.257, 22.737], [2.522, 0.202, 16.493], [4.571, 9.327, 17.608], [5.597, 3.264, 17.248], [8.553, 2.262, 22.737], [0.817, 0.51, 24.499], [7.439, 7.511, 23.027], [2.174, 7.72, 20.752], [3.625, 7.508, 24.551], [10.024, 9.26, 24.136], [6.621, 5.836, 20.213], [8.552, 9.263, 22.75], [3.297, 5.759, 22.735], [7.306, 6.546, 17.136], [0.78, 2.26, 22.543], [6.702, 4.788, 18.161], [4.969, 0.369, 19.957], [0.771, 5.763, 22.547], [3.304, 2.258, 22.742], [6.066, 4.015, 24.499], [5.835, 2.112, 20.385], [3.626, 0.507, 24.555], [0.522, 9.106, 20.407], [3.232, 6.644, 18.111], [0.505, 5.499, 15.646], [2.082, 3.957, 20.875], [7.44, 0.512, 23.033], [10.001, 7.549, 20.911], [8.551, 5.762, 22.746], [6.065, 7.505, 24.495], [0.234, 2.529, 17.203], [7.436, 4.012, 23.027], [9.705, 9.406, 17.404], [4.772, 2.259, 24.131], [1.806, 2.722, 18.566], [6.026, 2.265, 22.549], [6.927, 2.282, 18.702], [0.816, 7.511, 24.509], [6.026, 9.255, 22.542], [2.188, 4.008, 23.026], [2.189, 0.508, 23.028], [7.133, 3.524, 14.165], [9.175, 9.612, 19.44], [4.525, 3.201, 19.274], [1.535, 2.537, 15.547], [0.608, 4.766, 10.514], [4.866, 1.356, 17.232], [1.874, 6.834, 11.657], [7.14, 2.668, 15.966], [3.958, 7.724, 19.593], [3.028, 6.609, 15.255], [7.43, 0.7, 20.925], [10.215, 0.752, 13.74], [3.365, 0.477, 18.279], [5.413, 6.976, 14.202], [9.38, 3.893, 17.38], [9.002, 7.555, 17.095], [7.11, 9.512, 19.779], [9.833, 3.771, 20.726], [3.026, 4.027, 15.071], [6.233, 7.268, 18.643], [1.53, 7.128, 16.506], [0.938, 9.057, 18.437], [5.922, 10.07, 16.191], [1.524, 0.48, 20.802]]}, "structure_after_r2SCAN": {"cell_angstrom": [10.5, 10.5, 30.0], "elements": "Si O O O O O O Si O Si O O Si O Si Si O O O O O O O Si O Si Si Si O Si O O Si O Si O O O Si Si O O O O O O Si Si O O O O O O Si Si O O O O O Si Si O O O O Si O Si O Si Hf O O Hf O O Hf Hf Hf O O Hf O O Hf O O O O O O Hf Hf O O Hf O O O O O O O O Hf O O Hf O O Hf Hf O O Hf O O O O O O Hf O Hf O O O Hf O O O Hf Hf Hf Hf O O O O O Hf Hf Po O O O O O O O Po O O O Po Po O O Po O Po O Po O Po O", "tags": "111010101010111010011001010101100011111010010110000111001101001101000001211112221112221121212212111211121112221221221211222121111212212121212222111111111111111111111111", "positions_angstrom": [[10.249, 5.317, 14.188], [3.338, 9.05, 11.6], [6.413, 5.548, 15.477], [4.388, 4.452, 6.324], [2.803, 4.348, 11.525], [7.135, 4.186, 6.257], [2.696, 0.072, 13.636], [8.097, 5.47, 6.633], [9.181, 4.115, 14.319], [2.338, 1.19, 6.068], [6.121, 1.376, 10.044], [5.652, 2.505, 7.702], [5.671, 6.275, 9.272], [7.09, 6.378, 10.028], [1.502, 5.302, 11.638], [0.326, 8.301, 8.694], [9.196, 0.34, 11.238], [5.387, 7.601, 8.302], [7.51, 8.94, 7.235], [7.905, 1.904, 12.993], [4.63, 5.283, 13.046], [2.685, 3.723, 8.036], [7.8, 0.941, 7.826], [10.321, 3.36, 10.41], [9.202, 10.196, 5.68], [4.764, 1.892, 10.794], [0.176, 9.542, 6.011], [4.349, 4.799, 11.539], [9.549, 5.746, 5.932], [3.929, 10.066, 12.756], [8.568, 8.514, 12.134], [5.148, 8.707, 6.04], [6.307, 1.23, 8.473], [0.181, 9.492, 7.625], [1.946, 8.397, 11.125], [5.03, 9.305, 13.679], [9.618, 8.534, 9.749], [4.562, 5.973, 10.415], [8.383, 5.38, 9.846], [5.132, 10.328, 6.296], [9.076, 6.045, 11.219], [1.743, 5.409, 6.096], [5.978, 4.854, 8.538], [5.156, 3.411, 11.265], [0.517, 6.892, 7.903], [3.447, 1.925, 9.823], [8.493, 6.944, 12.464], [0.481, 6.482, 6.329], [0.49, 7.967, 5.544], [2.345, 2.781, 5.611], [3.814, 0.568, 5.751], [6.997, 6.549, 12.907], [1.728, 8.477, 9.52], [10.238, 2.642, 11.841], [2.765, 4.144, 6.466], [6.256, 7.944, 6.971], [8.766, 3.787, 10.077], [9.49, 6.67, 13.727], [8.501, 5.274, 8.208], [4.545, 0.896, 12.027], [6.557, 0.323, 5.633], [7.849, 10.387, 6.564], [9.379, 1.413, 12.479], [0.653, 9.124, 11.789], [1.267, 0.123, 5.439], [0.784, 2.472, 9.456], [5.297, 0.058, 7.922], [2.272, 2.344, 8.782], [1.971, 1.234, 7.652], [5.749, 4.013, 7.148], [7.004, 6.656, 6.353], [9.636, 9.293, 11.213], [10.209, 2.449, 23.899], [4.868, 3.172, 14.906], [7.189, 4.072, 20.633], [10.592, 5.898, 20.277], [0.697, 8.987, 15.55], [3.811, 4.198, 24.325], [2.368, 7.696, 22.804], [4.959, 5.946, 23.892], [0.935, 2.548, 20.2], [3.706, 4.341, 16.857], [4.602, 5.947, 19.899], [10.207, 5.948, 23.907], [6.209, 5.947, 22.307], [6.251, 0.696, 24.273], [8.601, 3.714, 18.928], [0.883, 4.954, 13.081], [9.059, 7.699, 24.334], [10.21, 0.831, 16.403], [9.062, 0.705, 24.333], [9.996, 2.097, 18.848], [9.06, 4.197, 24.329], [4.958, 9.444, 23.897], [3.067, 4.732, 18.842], [0.958, 9.442, 22.322], [1.237, 5.662, 18.669], [1.241, 0.374, 14.895], [6.457, 8.097, 15.76], [1.002, 4.2, 24.272], [7.371, 7.771, 20.742], [7.599, 10.093, 17.339], [8.726, 5.828, 19.301], [3.486, 9.445, 22.51], [2.489, 0.488, 16.483], [4.607, 9.497, 17.44], [5.729, 3.425, 17.01], [8.738, 2.45, 22.51], [1.002, 0.698, 24.272], [7.624, 7.698, 22.8], [2.349, 7.895, 20.519], [3.811, 7.696, 24.324], [10.21, 9.448, 23.909], [6.748, 6.001, 20.037], [8.737, 9.45, 22.523], [3.483, 5.947, 22.508], [7.409, 6.652, 16.987], [0.965, 2.447, 22.316], [6.791, 4.923, 18.033], [5.155, 0.489, 19.754], [0.957, 5.951, 22.32], [3.49, 2.445, 22.515], [6.252, 4.203, 24.272], [5.984, 2.261, 20.187], [3.811, 0.694, 24.328], [0.664, 9.272, 20.198], [3.376, 6.824, 17.854], [0.619, 5.532, 15.544], [2.24, 4.133, 20.646], [7.625, 0.7, 22.805], [10.144, 7.725, 20.718], [8.736, 5.95, 22.519], [6.251, 7.693, 24.268], [0.308, 2.644, 17.006], [7.622, 4.2, 22.8], [9.812, 9.504, 17.231], [4.958, 2.447, 23.904], [1.909, 2.899, 18.346], [6.212, 2.453, 22.322], [7.052, 2.439, 18.5], [1.001, 7.699, 24.282], [6.212, 9.443, 22.315], [2.373, 4.196, 22.799], [2.374, 0.696, 22.801], [7.212, 3.567, 13.999], [9.335, 9.804, 19.252], [4.603, 3.265, 19.056], [1.576, 2.669, 15.32], [0.592, 4.799, 10.42], [5.024, 1.492, 17.004], [1.921, 6.841, 11.57], [7.211, 2.699, 15.772], [4.109, 7.876, 19.342], [3.098, 6.724, 15.104], [7.601, 0.891, 20.704], [10.24, 0.762, 13.644], [3.518, 0.771, 18.149], [5.385, 7.012, 14.178], [9.456, 4.016, 17.173], [9.108, 7.663, 16.901], [7.259, 9.676, 19.624], [9.982, 3.97, 20.527], [3.09, 4.113, 14.892], [6.366, 7.449, 18.466], [1.602, 7.202, 16.411], [1.054, 9.052, 18.231], [6.014, 10.147, 16.061], [1.692, 0.661, 20.516]]}, "run_times": ["melt and quench of 2 cells with the learned potential PET-MAD, 64 runs (168 atoms): 2,073 to 5,626 s each on 4 vCPUs (AMD EPYC, Intel Xeon).", "r²SCAN relaxation, 128 runs (168 atoms): 518 to 2,267 s each on 16 vCPUs (AMD EPYC, Intel Xeon).", "HSE06 single point, 4 runs (168 atoms): 678 to 897 s each on 16 vCPUs (AMD EPYC)."]}